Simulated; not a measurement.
{"property": "hyperfine couplings of a paramagnetic defect, as ESR and ENDOR would see them", "host": "4H-SiC", "formula": "SiC", "defect": "P on a site of C next to P on a site of Si", "symbol": "P_C–P_Si", "charge": 1, "spin_S": "1/2", "lies_on": "the hexagonal site of C and the quasi-cubic site of Si", "method": "Every coupling is calculated by DFT, and not measured, in the plane-wave PAW program VASP 6.6.1 (a patched build), with the tensors as in Szász, Hornos, Marsman and Gali (Phys. Rev. B 88, 075202). Each is under its method's name: the screened hybrid HSE06; DD-PBE0, an unscreened hybrid with a share of 1/ε∞ = 0.151 of exact exchange (with ε∞ from r²SCAN in our DFT code); the meta-GGA r²SCAN; or the GGA PBEsol. With less exact exchange a trapped carrier tends to spread further. The cell has 160 sites, on r²SCAN's lattice from our DFT code, with the Γ point alone, a cutoff of 400 eV and the PAW files C, P_GW and Si_GW. The starting structure and the spin came from an earlier search over sites, shapes and spins, in r²SCAN and HSE06 in our DFT code. HSE06 relaxed it at that spin, aiming at forces under 0.05 eV/Å. Each method was then made self-consistent at that one structure and spin, from HSE06's orbitals. To show the one k-point's error, which is probably smaller in the hybrids, PBEsol was also run on a 2×2×2 Monkhorst–Pack mesh. The contact term includes VASP's perturbative term for the core's polarisation at C, which VASP finds with a GGA's potential in every method. It leaves out the frozen core's polarisation at P and Si. The calculation is scalar-relativistic, with no spin–orbit coupling, and so has no g shift and no orbital term. It has no vibrations either. Nuclear spins, moments and abundances are from EasySpin's table, after Stone (IAEA INDC(NDS)-0658 and 0650).", "lab_check": "For nuclei other than transition-metal guests' own, the method passed its check against 73 measured couplings of 45 centres: HSE06's median error in a coupling's size was 7%, with 65 within 30%. DD-PBE0's was 7%, r²SCAN's 10% and PBEsol's 19%. HSE06's median error in 16 measured quadrupole couplings' sizes was 8%, and 58 of 71 centres had the point group of their source's model. Signs weren't checked, and many of the measured values were read from abstracts or from others' tables. Another 8 measured centres have no finished calculation.", "known_error": "In tests in HSE06 on a few centres, the largest coupling of the atom with the most spin changed by up to 7% in a cell twice as large (5 centres, in SiC, AlN, Si₃N₄ and HfO₂), by up to 3% with a higher cutoff and finer grids (9 centres), and by under 1% when relaxed further (10). In the first two of those tests, weaker couplings changed by up to 11% and 6%. All of those were at the Γ point. For five more centres in smaller cells of InGaZnO₄, In₂O₃ and ZnO, three of them at a mean-value point, the higher cutoff and finer grids changed none by over 4%. In narrower gaps the spin reaches further, and the errors are larger: for Se⁺ in Si, in PBEsol, 512 sites on a mesh changed the nearest Si's coupling by about 20%, and a weaker one by over a factor of two. Each PAW file was tested on a few small radicals or free ions, against all-electron X2C in PySCF in the same functional, with the coupling's operator by our own code. Each isotope below has VASP's error in a for the worst test with s-like spin, and for the worst with pure p or d spin, whose a comes from polarisation alone, where there was such a test. Those errors are percentages of the all-electron HSE06 value, and a positive one lies on the side away from zero. With p or d spin, much of r²SCAN's and PBEsol's difference from HSE06 in a is this error in the core's treatment, so b and the atoms' spins compare the functionals more fairly. The field gradients weren't tested in that way. Quadrupole couplings of B, Zn, Ga, Ge and In may be somewhat off. Searching 61 defects again, with three times the random moves, found a lower state at 7 of their 183 stable charges (4%).", "definitions": "Couplings are for H = S·A·I, with the state's whole spin S, and include the sign of the isotope's magnetic moment. The isotropic part a is the contact term. The axial part b is half of the dipolar principal value of largest size, so an axial tensor has a + 2b along its axis and a − b across it. At g = 2, 28.0 MHz splits a line by 1 mT. Vzz is the electric field gradient's principal value of largest size, and η is |Vxx − Vyy|/|Vzz|. In the methods other than HSE06, b and Vzz are from the principal values whose axes lie nearest to HSE06's. An atom's spin is the net spin, in electrons, of all the space that is nearer to it than to any other atom, so a vacancy's is shared among its neighbours. The parts by angular momentum are those within its PAW sphere, which misses much of a diffuse orbital and can take in some of a neighbour's. Places are in Å from the defect's middle. They and the axes are in the Cartesian frame of the primitive cell below. A small v is a vacancy.", "notes": ["In the search this charge was never the lowest, at any Fermi level in the gap, so it would be seen only out of equilibrium, as after light or irradiation."], "structure_in_HSE06": {"in_words": "One P lies on a 4-fold site of C, with 3 Si at 2.15 to 2.17 Å and 1 P at 2.20 Å. One P lies 0.41 Å from a 4-fold site of Si, with 3 C at 1.79 to 1.80 Å and 1 P at 2.20 Å. Those two atoms are 2.20 Å apart.", "atoms_as_element_x_y_z_spin": ["P -0.90 0.52 -0.36 0.08", "P 0.90 -0.52 0.36 0.27", "C 0.58 -2.11 -0.40 0.03", "C 2.12 0.55 -0.40 0.03", "C 0.58 -0.34 2.13 0.03", "Si -0.97 2.56 0.31 0.01", "Si -2.71 -0.44 0.30 0.01", "Si -0.98 0.56 -2.53 0.01"]}, "spin_on_all_atoms_by_element": {"HSE06": {"C": 0.26, "P": 0.35, "Si": 0.39}, "DD-PBE0": {"C": 0.27, "P": 0.34, "Si": 0.4}, "r²SCAN": {"C": 0.27, "P": 0.35, "Si": 0.38}, "PBEsol": {"C": 0.28, "P": 0.29, "Si": 0.43}, "PBEsol on the mesh": {"C": 0.31, "P": 0.29, "Si": 0.4}}, "isotopes": {"³¹P": {"I": "1/2", "γ/2π_MHz/T": 17.251, "natural_abundance_percent": 100.0, "tests_on_radicals": {"with s-like spin": {"all_electron_a_in_HSE06_MHz": 1159, "VASP's_error_percent": {"HSE06": 2, "r²SCAN": -4, "PBEsol": 3}}, "with pure p spin": {"all_electron_a_in_HSE06_MHz": 131, "VASP's_error_percent": {"HSE06": 14, "r²SCAN": -21, "PBEsol": 31}}, "VASP's_error_in_b_in_HSE06_percent": -1}}, "¹³C": {"I": "1/2", "γ/2π_MHz/T": 10.708, "natural_abundance_percent": 1.07, "tests_on_radicals": {"with s-like spin": {"all_electron_a_in_HSE06_MHz": 288, "VASP's_error_percent": {"HSE06": 1, "r²SCAN": 9, "PBEsol": 5}}, "with pure p spin": {"all_electron_a_in_HSE06_MHz": 83.2, "VASP's_error_percent": {"HSE06": 5, "r²SCAN": 40, "PBEsol": 19}}, "VASP's_error_in_b_in_HSE06_percent": 3}}, "²⁹Si": {"I": "1/2", "γ/2π_MHz/T": -8.465, "natural_abundance_percent": 4.6832, "tests_on_radicals": {"with s-like spin": {"all_electron_a_in_HSE06_MHz": -416, "VASP's_error_percent": {"HSE06": 1, "r²SCAN": -5, "PBEsol": 2}}, "with pure p spin": {"all_electron_a_in_HSE06_MHz": -145, "VASP's_error_percent": {"HSE06": 3, "r²SCAN": -15, "PBEsol": 8}}, "VASP's_error_in_b_in_HSE06_percent": -1}}}, "about_the_shells": "No symmetry was imposed on the runs. The approximate point group has those of the crystal's operations that keep the nearby atoms within 0.07 Å (0.2 Å in a flexible network, if its bonds match), and the main spins and their couplings within 15%, in HSE06 or on a mesh if one was run. Spins and tensors are averaged over it, since the supercell and its k-point often have less symmetry than the defect. Where they split like nuclei by more than that, the group found is too low. A shell is the nuclei of one element that lie about as far from the defect's middle and whose principal values match within about 5% of the largest, by symmetry or by chance. Its values are their mean, and its place, neighbours and axis are those of one of them. Only the defect's own atoms, those with the most spin and the most strongly coupled are given, and none that lies nearly as close to the defect's image in the next cell. The values are for one frozen structure, whose spin can be gathered on fewer atoms than ESR finds. A real centre that hops or tunnels between like distortions shows their average, and one on another of the host's sites may differ.", "approximate_point_group": "Cs", "shells": [{"nucleus": "³¹P", "count": 1, "role": "the defect's own", "place_Å": "-0.90 0.52 -0.36", "from_the_nearest_atom_with_the_most_spin_Å": 2.2, "neighbours": "3 Si at 2.15 to 2.17 Å and 1 P at 2.20 Å", "spin_on_each_atom": {"HSE06": 0.085, "DD-PBE0": 0.082, "r²SCAN": 0.082, "PBEsol": 0.074, "PBEsol on the mesh": 0.068}, "spin_in_its_sphere_in_HSE06": {"s": 0.017, "p": 0.035, "d": 0.004}, "isotropic_a_MHz": {"HSE06": 370, "DD-PBE0": 359, "r²SCAN": 343, "PBEsol": 335, "PBEsol on the mesh": 297}, "axial_b_MHz": {"HSE06": 21.2, "DD-PBE0": 20.3, "r²SCAN": 19.8, "PBEsol": 17.7, "PBEsol on the mesh": 18.1}, "principal_values_in_HSE06_MHz": [412, 349, 348], "axis_of_b_in_HSE06": "0.73 -0.42 0.54"}, {"nucleus": "³¹P", "count": 1, "role": "the defect's own and the one with the most spin in HSE06", "place_Å": "0.90 -0.52 0.36", "neighbours": "3 C at 1.79 to 1.80 Å and 1 P at 2.20 Å", "spin_on_each_atom": {"HSE06": 0.267, "DD-PBE0": 0.254, "r²SCAN": 0.269, "PBEsol": 0.214, "PBEsol on the mesh": 0.222}, "spin_in_its_sphere_in_HSE06": {"s": 0.008, "p": 0.123, "d": 0.036}, "isotropic_a_MHz": {"HSE06": 115, "DD-PBE0": 99.5, "r²SCAN": 153, "PBEsol": 82.1, "PBEsol on the mesh": 90.9}, "axial_b_MHz": {"HSE06": 89.9, "DD-PBE0": 86.1, "r²SCAN": 90.2, "PBEsol": 73.8, "PBEsol on the mesh": 75.4}, "principal_values_in_HSE06_MHz": [295, 25.7, 25.6], "axis_of_b_in_HSE06": "0.81 -0.46 0.37"}, {"nucleus": "¹³C", "count": 1, "place_Å": "0.58 -0.34 2.13", "from_the_nearest_atom_with_the_most_spin_Å": 1.8, "neighbours": "1 P at 1.80 Å and 3 Si at 1.90 to 1.91 Å", "spin_on_each_atom": {"HSE06": 0.035, "DD-PBE0": 0.034, "r²SCAN": 0.035, "PBEsol": 0.033, "PBEsol on the mesh": 0.036}, "spin_in_its_sphere_in_HSE06": {"s": 0.008, "p": 0.003}, "isotropic_a_MHz": {"HSE06": 63.7, "DD-PBE0": 63.3, "r²SCAN": 66.8, "PBEsol": 62.0, "PBEsol on the mesh": 51.5}, "core's_part_of_a_in_HSE06_MHz": 1.14, "axial_b_MHz": {"HSE06": 1.29, "DD-PBE0": 1.23, "r²SCAN": 1.38, "PBEsol": 1.08, "PBEsol on the mesh": 1.55}, "principal_values_in_HSE06_MHz": [66.3, 62.6, 62.2], "axis_of_b_in_HSE06": "-0.57 0.33 0.75"}, {"nucleus": "¹³C", "count": 2, "place_Å": "2.12 0.55 -0.40", "from_the_nearest_atom_with_the_most_spin_Å": 1.79, "neighbours": "1 P at 1.79 Å and 3 Si at 1.90 to 1.93 Å", "spin_on_each_atom": {"HSE06": 0.031, "DD-PBE0": 0.03, "r²SCAN": 0.031, "PBEsol": 0.027, "PBEsol on the mesh": 0.033}, "spin_in_its_sphere_in_HSE06": {"s": 0.004, "p": 0.004}, "isotropic_a_MHz": {"PBEsol": 19.8, "PBEsol on the mesh": 28.0}, "core's_part_of_a_in_HSE06_MHz": -0.32, "axial_b_MHz": {"HSE06": 2.01, "DD-PBE0": 1.95, "r²SCAN": 2.14, "PBEsol": 1.74, "PBEsol on the mesh": 2.1}, "principal_values_in_HSE06_MHz": [31.1, 25.2, 24.9], "axis_of_b_in_HSE06": "0.13 0.76 -0.64"}, {"nucleus": "¹³C", "count": 2, "place_Å": "5.18 0.56 -0.40", "from_the_nearest_atom_with_the_most_spin_Å": 4.49, "neighbours": "4 Si at 1.88 to 1.89 Å", "spin_on_each_atom": {"HSE06": 0.009, "DD-PBE0": 0.009, "r²SCAN": 0.01, "PBEsol": 0.009, "PBEsol on the mesh": 0.01}, "spin_in_its_sphere_in_HSE06": {"s": 0.003, "p": 0.004}, "isotropic_a_MHz": {"PBEsol": 19.6, "PBEsol on the mesh": 14.9}, "core's_part_of_a_in_HSE06_MHz": -0.25, "axial_b_MHz": {"HSE06": 0.73, "DD-PBE0": 0.71, "r²SCAN": 0.75, "PBEsol": 0.66, "PBEsol on the mesh": 0.82}, "principal_values_in_HSE06_MHz": [19.6, 17.4, 17.3], "axis_of_b_in_HSE06": "-0.65 -0.38 0.66"}, {"nucleus": "²⁹Si", "count": 2, "caution": "Some of these results are doubtful; see the notes after them.", "place_Å": "2.09 2.35 0.23", "from_the_nearest_atom_with_the_most_spin_Å": 3.11, "neighbours": "4 C at 1.87 to 1.91 Å", "spin_on_each_atom": {"HSE06": 0.013, "DD-PBE0": 0.014, "r²SCAN": 0.013, "PBEsol": 0.014, "PBEsol on the mesh": 0.013}, "spin_in_its_sphere_in_HSE06": {"s": 0.002, "p": 0.003, "d": 0.002}, "isotropic_a_MHz": {"HSE06": -16.9, "DD-PBE0": -17.6, "r²SCAN": -18.3, "PBEsol": -19.5, "PBEsol on the mesh": -10.2}, "axial_b_MHz": {"HSE06": -1.22, "DD-PBE0": -1.22, "r²SCAN": -1.37, "PBEsol": -1.16, "PBEsol on the mesh": -1.22}, "principal_values_in_HSE06_MHz": [-19.3, -15.8, -15.5], "axis_of_b_in_HSE06": "0.18 0.43 0.89", "notes_on_the_results": {"caution": ["Between the one k-point and the mesh, PBEsol differs by over a third in this shell's largest hyperfine coupling, so every method is rough there."]}}, {"nucleus": "²⁹Si", "count": 2, "place_Å": "2.13 -3.00 0.24", "from_the_nearest_atom_with_the_most_spin_Å": 2.77, "neighbours": "4 C at 1.88 to 1.89 Å", "spin_on_each_atom": {"HSE06": 0.045, "DD-PBE0": 0.044, "r²SCAN": 0.043, "PBEsol": 0.04, "PBEsol on the mesh": 0.039}, "spin_in_its_sphere_in_HSE06": {"s": 0.002, "p": 0.002, "d": 0.009}, "isotropic_a_MHz": {"HSE06": -15.7, "DD-PBE0": -15.3, "r²SCAN": -16.6, "PBEsol": -14.6, "PBEsol on the mesh": -15.3}, "axial_b_MHz": {"HSE06": -1.14, "DD-PBE0": -1.17, "r²SCAN": -0.99, "PBEsol": -1.21, "PBEsol on the mesh": -1.1}, "principal_values_in_HSE06_MHz": [-18.0, -14.8, -14.4], "axis_of_b_in_HSE06": "0.25 0.89 0.38"}, {"nucleus": "²⁹Si", "count": 1, "caution": "Some of these results are doubtful; see the notes after them.", "place_Å": "2.14 -1.24 2.75", "from_the_nearest_atom_with_the_most_spin_Å": 2.78, "neighbours": "4 C at 1.88 to 1.90 Å", "spin_on_each_atom": {"HSE06": 0.045, "DD-PBE0": 0.044, "r²SCAN": 0.043, "PBEsol": 0.041, "PBEsol on the mesh": 0.041}, "spin_in_its_sphere_in_HSE06": {"p": 0.002, "d": 0.01}, "isotropic_a_MHz": {"HSE06": -1.45, "DD-PBE0": -0.89, "r²SCAN": -2.08, "PBEsol": -0.86, "PBEsol on the mesh": -3.35}, "axial_b_MHz": {"HSE06": -1.32, "DD-PBE0": -1.38, "r²SCAN": -1.17, "PBEsol": -1.46, "PBEsol on the mesh": -1.31}, "principal_values_in_HSE06_MHz": [-4.09, -0.19, -0.08], "axis_of_b_in_HSE06": "0.03 -0.02 1.00", "notes_on_the_results": {"caution": ["Between the one k-point and the mesh, PBEsol differs by over a third in this shell's largest hyperfine coupling, so every method is rough there."]}}], "agreement_between_methods": {"about": "Each is against HSE06. The overlap is 1 − Σ|s − s′|/Σ(|s| + |s′|) over all atoms, and is 1 where their spins are the same. The counts and the mean are over the shells above that have a principal value of 5 MHz or more in HSE06, and the mean is of the changes' sizes, in the principal value whose axis lies nearest to that of HSE06's largest.", "DD-PBE0": {"overlap_of_the_atoms'_spins": 0.98, "shells_with_the_same_sign_of_a": "7 of 7", "same_strongest_shell": true, "mean_change_in_the_largest_principal_value_percent": 4}, "r²SCAN": {"overlap_of_the_atoms'_spins": 0.98, "shells_with_the_same_sign_of_a": "7 of 7", "same_strongest_shell": true, "mean_change_in_the_largest_principal_value_percent": 7}, "PBEsol": {"overlap_of_the_atoms'_spins": 0.91, "shells_with_the_same_sign_of_a": "7 of 7", "same_strongest_shell": true, "mean_change_in_the_largest_principal_value_percent": 12}}, "host_crystal": {"space_group": "P6_3mc", "primitive_cell_Å": ["3.0779 0.0000 0.0000", "-1.5390 2.6655 0.0000", "0.0000 0.0000 10.0772"], "supercell_matrix": [[0, 4, 0], [2, -1, -1], [-5, -2, 0]], "nearest_image_Å": 12.3}, "run_times": ["a rough start in PBEsol or PBEsol+U, an HSE06 relaxation, and the couplings in HSE06 and then in the three other methods, and in PBEsol on a mesh, in VASP (160 atoms): 4,838 s on 16 vCPUs (Intel Xeon)."]}